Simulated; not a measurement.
{"formula": "La2RuRhB2N2", "space_group": "P-4m2", "property": "electric field gradients and quadrupole couplings", "method": {"name": "r²SCAN", "program": "dft", "known_error": "In our tests on 74 crystals, 83 quadrupole couplings of various elements lay typically 10% from the measured ones, and within 25% four times in five, though small ones can be far off."}, "notes": ["The gradients are for atoms at rest. Vzz is the tensor's principal value of largest size. A coupling is the size of eQVzz/h, for the isotope's tabulated quadrupole moment Q (Stone, IAEA, INDC(NDS)-0833, 2021)."], "caution": "Some of these results are doubtful; see the notes after them.", "structure": {"cell": {"a": 3.839, "c": 7.623}, "sites": [["La", "2g", 0, 0.5, 0.3266], ["Ru", "1a", 0, 0, 0], ["Rh", "1b", 0.5, 0.5, 0], ["B", "2g", 0, 0.5, 0.8493], ["N", "2g", 0, 0.5, 0.6564]], "relaxed_in": "r²SCAN", "starting_structure": "a calculated one from the Open Quantum Materials Database"}, "values": {"sites": {"La": {"Vzz_1e21_V_per_m2": -6.91, "asymmetry": 0.04, "isotope": "139La", "quadrupole_coupling_size_MHz": 34.4, "highest_NQR_line_MHz": 7.37}, "Ru": {"Vzz_1e21_V_per_m2": 12.6, "asymmetry": 0.0, "isotope": "101Ru", "quadrupole_coupling_size_MHz": 140, "highest_NQR_line_MHz": 42.0}, "Rh": {"Vzz_1e21_V_per_m2": 15.5, "asymmetry": 0.0}, "B": {"Vzz_1e21_V_per_m2": -1.45, "asymmetry": 0.24, "Vzz_axis": "along c (towards a neighbouring N)", "isotope": "11B", "quadrupole_coupling_size_MHz": 1.42, "highest_NQR_line_MHz": 0.717}, "N": {"Vzz_1e21_V_per_m2": -0.84, "asymmetry": 0.32, "isotope": "14N", "quadrupole_coupling_size_MHz": 0.416, "highest_NQR_line_MHz": 0.345}}}, "ground_state": {"method": "r²SCAN", "program": "dft", "energy_above_hull_meV_per_atom": 15, "magnetic_order": "none"}, "notes_on_the_results": {"notes": ["By Löwdin's projections, B's p orbital along the axis of Vzz holds 0.85 electrons, and the two across it 0.77 each on average. These counts move charge from anions to cations, so they compare only between sites with like neighbours, and to about 0.03 electron. In our tests an imbalance of under 0.2 electron followed the gradient poorly.", "At La, Ru, Rh and N, a coarser mesh of k-points may change the gradient by up to a quarter, or by 0.04 × 10²¹ V/m² where it is small."]}, "run_times": {"this_property": ["r²SCAN single point with electric field gradients (8 atoms, 3,388 k-points): 22 s on 16 vCPUs (AMD EPYC).", "r²SCAN single point with electric field gradients (8 atoms, 1,690 k-points): 35 s on 4 vCPUs (AMD EPYC).", "r²SCAN single point (8 atoms, 810 k-points): 30 s on 4 vCPUs (AMD EPYC).", "Together these used 10 vCPU-minutes."]}}